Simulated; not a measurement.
{"formula": "ZrRh2Ir", "space_group": "P4/mmm", "property": "plasma frequency and Fermi velocity", "method": {"name": "r²SCAN", "program": "The DFT code and BoltzTraP2 26.3.1", "known_error": "In our tests on 28 metals, its plasma frequencies missed the measured ones by 13% in the median and were mostly too high, most of all in the magnets Fe and FeSn, at 1.7 and 2.6 times the measured."}, "notes": ["BoltzTraP2 interpolated the bands from 765 irreducible k-points. The sums over the Fermi surface are at 300 K, without spin–orbit coupling. The plasma frequency is Drude's, unscreened. All electrons are taken to have one mean free path λ, which isn't calculated. Correlations that make electrons heavier are left out."], "structure": {"cell": {"a": 3.937, "c": 3.94}, "sites": [["Zr", "1a", 0, 0, 0], ["Rh", "2e", 0, 0.5, 0.5], ["Ir", "1c", 0.5, 0.5, 0]], "relaxed_in": "r²SCAN", "starting_structure": "a calculated one from the Alexandria database"}, "values": {"plasma_frequency_eV": 6.22, "rms_fermi_velocity_1e5_m_per_s": 5.6, "resistivity_times_mean_free_path_1e-16_ohm_m2": 7.59, "lowest_plasma_frequency_eV": 6.01, "highest_plasma_frequency_eV": 6.63, "resistivity_times_mean_free_path_along_best_axis_1e-16_ohm_m2": 6.85, "resistivity_times_mean_free_path_along_worst_axis_1e-16_ohm_m2": 8.03}, "ground_state": {"method": "r²SCAN", "program": "dft", "energy_above_hull_meV_per_atom": 2, "magnetic_order": "none"}, "notes_on_the_results": {"notes": ["The plasma frequency is 6.01 eV in the ab plane and 6.63 along c, with a root mean square of 6.22. On their own k-mesh, these sums have 0.72 states per eV and atom at the Fermi level.", "The resistivity times λ is 8.03 × 10⁻¹⁶ Ω m² in the ab plane and 6.85 along c, with a harmonic mean of 7.59."]}, "run_times": {"this_property": ["r²SCAN single point with band energies, 5 runs (4 atoms, 686 k-points): from 6 s (bands at 128 k-points) to 15 s (bands at 294 k-points) on 4 vCPUs, summing to 54 s.", "BoltzTraP2, band interpolation and Boltzmann transport, 3 runs (4 atoms, 7 bands): from 10 s (128 irreducible k-points) to 14 s (294 irreducible k-points) on 4 vCPUs (AMD EPYC), summing to 36 s.", "Together these used 6.0 vCPU-minutes."]}}